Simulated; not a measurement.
{"formula": "Ag2Ga3", "space_group": "Fdd2", "property": "plasma frequency and Fermi velocity", "method": {"name": "r²SCAN", "program": "The DFT code and BoltzTraP2 26.3.1", "known_error": "In our tests on 28 metals, its plasma frequencies missed the measured ones by 13% in the median and were mostly too high, most of all in the magnets Fe and FeSn, at 1.7 and 2.6 times the measured."}, "notes": ["BoltzTraP2 interpolated the bands from 1408 irreducible k-points. The sums over the Fermi surface are at 300 K, without spin–orbit coupling. The plasma frequency is Drude's, unscreened. All electrons are taken to have one mean free path λ, which isn't calculated. Correlations that make electrons heavier are left out."], "caution": "The crystal's structure or ground state is in some doubt; see the notes after the results.", "values": {"plasma_frequency_eV": 6.03, "rms_fermi_velocity_1e5_m_per_s": 9.34, "resistivity_times_mean_free_path_1e-16_ohm_m2": 13.3, "lowest_plasma_frequency_eV": 5.87, "highest_plasma_frequency_eV": 6.29, "resistivity_times_mean_free_path_along_best_axis_1e-16_ohm_m2": 12.5, "resistivity_times_mean_free_path_along_worst_axis_1e-16_ohm_m2": 13.8}, "structure": {"cell": {"a": 12.106, "b": 12.695, "c": 4.684}, "sites": [["Ag", "16b", 0.0471, 0.2068, 0], ["Ga", "8a", 0, 0, 0.0081], ["Ga", "16b", 0.0616, 0.0978, 0.4975]], "relaxed_in": "r²SCAN", "starting_structure": "a calculated one from the Alexandria database"}, "ground_state": {"method": "r²SCAN", "program": "dft", "energy_above_hull_meV_per_atom": 111, "magnetic_order": "none"}, "notes_on_the_results": {"notes": ["The plasma frequency is 6.29 eV along a, 5.92 along b and 5.87 along c, with a root mean square of 6.03. On their own k-mesh, these sums have 0.29 states per eV and atom at the Fermi level.", "The resistivity times λ is 12.5 × 10⁻¹⁶ Ω m² along a, 13.8 along c and 13.8 along b, with a harmonic mean of 13.3.", "The remaining notes are on the crystal's structure and ground state.", "Started from a learned potential's guess instead, DFT relaxes the crystal into another form, with space group Fddd and 17.79 Å³ per atom, which is 11 meV per atom lower, and which the energy above the hull doesn't count."]}, "run_times": {"this_property": ["r²SCAN single point with band energies, 8 runs (10 atoms, 324 k-points): from 10 s (bands at 99 k-points) to 71 s (bands at 320 k-points) on 16 vCPUs, summing to 5.0 min.", "BoltzTraP2, band interpolation and Boltzmann transport, 4 runs (10 atoms): from 13 s (8 bands, 561 irreducible k-points) to 21 s (8 bands, 1,408 irreducible k-points) on 4 vCPUs (AMD EPYC), summing to 64 s.", "Together these used 84 vCPU-minutes."]}}